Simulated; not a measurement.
{"formula": "Fe6CoPt", "space_group": "P4/mmm", "property": "magnetic ground state among collinear orders", "method": {"name": "r²SCAN", "program": "dft", "known_error": "On metals of V to Ni other than oxides and halides in our tests, it told rightly whether a magnet has a net moment or is an antiferromagnet in 82 of 96, made strong magnets' net moments 14% too large on average, and gave moments to 13 of 22 that have no magnetic order. Its competing phases and elements may have used any of our builds. Put on one zero, their energies agreed within 0.13 meV per atom in nine of ten, but about one magnetic run in fifty ended in another state."}, "notes": ["The moments are spins alone, and a site's is that within a sphere whose radius is about 0.4 of its atom's shortest bond.", "A label such as Fe1 counts that element's sites, in the structure's order.", "The values with spin–orbit coupling rest on a further run, with no atom moved and the spins started along c. All the others leave it out.", "Moments that are too large can reverse the polarisation's sign, as they do in iron.", "r²SCAN puts the magnetic metals Cr, Fe and Co too low in energy beside many of their compounds, so one that has been made can seem unstable, most of all where that element is among its competing phases.", "In our tests r²SCAN made most magnetic metals' net moments too large, a few by over half. A weak moment can be several times too large, and even a large one may not be real."], "caution": "Some of these results are doubtful; see the notes after them.", "values": {"magnetic_order": "ferromagnetic", "kind_of_order_is_decided_in_this_method": true, "net_moment_μB_per_formula_unit": 19.22, "magnetisation_T": 2.29, "site_moments_μB": {"Fe1": 2.77, "Fe2": 2.61, "Fe3": 3.04, "Co": 1.98, "Pt": 0.58}, "spin_polarisation_at_fermi_level_percent": -33, "with_spin_orbit": {"sizes_of_spin_moments_μB": {"Fe": {"from": 2.61, "to": 3.03}, "Co": 1.98, "Pt": 0.58}, "net_spin_moment_μB_per_formula_unit": 19.18}, "without_it_on_the_same_k_points": {"sizes_of_spin_moments_μB": {"Fe": {"from": 2.61, "to": 3.04}, "Co": 1.98, "Pt": 0.59}, "net_spin_moment_μB_per_formula_unit": 19.21}, "list_of_orders": [{"order": "parallel spins", "energy_meV_per_magnetic_atom": 0}, {"order": "spins opposed in none of the Fe2–Fe3 pairs at 2.47 Å, half of the Fe1–Fe3 pairs at 2.55 Å and none of the Fe3–Fe3 pairs at 2.90 Å", "energy_meV_per_magnetic_atom": 143}, {"order": "spins opposed in none of the Fe2–Fe3 pairs at 2.47 Å, all of the Fe1–Fe3 pairs at 2.55 Å and none of the Fe3–Fe3 pairs at 2.90 Å", "energy_meV_per_magnetic_atom": 218}, {"order": "spins opposed in all of the Fe2–Fe3 pairs at 2.47 Å, none of the Fe1–Fe3 pairs at 2.55 Å and none of the Fe3–Fe3 pairs at 2.90 Å", "energy_meV_per_magnetic_atom": 240}]}, "structure": {"cell": {"a": 4.095, "c": 5.83}, "sites": [["Fe", "1a", 0, 0, 0], ["Fe", "1d", 0.5, 0.5, 0.5], ["Fe", "4i", 0, 0.5, 0.262], ["Co", "1b", 0, 0, 0.5], ["Pt", "1c", 0.5, 0.5, 0]], "relaxed_in": "r²SCAN", "starting_structure": "a calculated one from the Open Quantum Materials Database"}, "ground_state": {"method": "r²SCAN", "program": "dft", "energy_above_hull_meV_per_atom": 15}, "notes_on_the_results": {"notes": ["By their coarse meshes of k-points, the list's energies can be several meV off.", "The polarisation is averaged over about 0.1 eV, and is negative since it favours the minority spin.", "This is the lowest state found from 21 collinear starts. The list's distances and energies, per Fe or Co atom, are from rougher runs with fewer k-points, on the structure relaxed from parallel spins. With the two compared states relaxed and with the full k-points, the best other state lies 132 meV per Fe or Co atom higher. The list leaves out further states, from +319 up."]}}